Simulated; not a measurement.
{"formula": "CaAu2In2", "space_group": "P2_1/m", "property": "plasma frequency and Fermi velocity", "method": {"name": "r²SCAN", "program": "The DFT code and BoltzTraP2 26.3.1", "known_error": "In our tests on 28 metals, its plasma frequencies missed the measured ones by 13% in the median and were mostly too high, most of all in the magnets Fe and FeSn, at 1.7 and 2.6 times the measured."}, "notes": ["BoltzTraP2 interpolated the bands from 1844 irreducible k-points. The sums over the Fermi surface are at 300 K, without spin–orbit coupling. The plasma frequency is Drude's, unscreened. All electrons are taken to have one mean free path λ, which isn't calculated. Correlations that make electrons heavier are left out."], "caution": "The crystal's structure or ground state is in some doubt; see the notes after the results.", "structure": {"cell": {"a": 5.343, "b": 4.814, "c": 9.418, "beta": 104.04}, "sites": [["Ca", "2e", 0.1864, 0.25, 0.2648], ["Au", "2e", 0.1159, 0.25, 0.8961], ["Au", "2e", 0.6736, 0.25, 0.5106], ["In", "2e", 0.2179, 0.25, 0.6232], ["In", "2e", 0.6458, 0.25, 0.9598]], "relaxed_in": "r²SCAN", "starting_structure": "a calculated one from the Alexandria database"}, "values": {"plasma_frequency_eV": 4.25, "rms_fermi_velocity_1e5_m_per_s": 7.56, "resistivity_times_mean_free_path_1e-16_ohm_m2": 21.8, "lowest_plasma_frequency_eV": 3.23, "highest_plasma_frequency_eV": 5.02, "resistivity_times_mean_free_path_along_best_axis_1e-16_ohm_m2": 17.1, "resistivity_times_mean_free_path_along_worst_axis_1e-16_ohm_m2": 33.4}, "ground_state": {"method": "r²SCAN", "program": "dft", "energy_above_hull_meV_per_atom": 38, "magnetic_order": "none"}, "notes_on_the_results": {"notes": ["The plasma frequency is 5.02 eV at 3° from a, 4.31 along b and 3.23 at 3° from the normal to the ab plane, with a root mean square of 4.25. On their own k-mesh, these sums have 0.28 states per eV and atom at the Fermi level.", "The resistivity times λ is 17.1 × 10⁻¹⁶ Ω m² at 5° from a, 20.3 along b and 33.4 at 5° from the normal to the ab plane, with a harmonic mean of 21.8.", "The remaining notes are on the crystal's structure and ground state.", "Another structure of this formula, one built by analogy with a form of SrAu₂In₂, in space group Pnma, lies 28 meV per atom below the crystal."]}, "run_times": {"this_property": ["r²SCAN single point with band energies, 8 runs (10 atoms, 196 k-points): from 19 s (bands at 922 k-points) to 64 s (bands at 320 k-points) on 16 vCPUs, summing to 4.2 min.", "BoltzTraP2, band interpolation and Boltzmann transport, 4 runs (10 atoms, 5 bands): from 5 s (95 irreducible k-points) to 19 s (1,844 irreducible k-points) on 4 vCPUs (AMD EPYC), summing to 38 s.", "Together these used 69 vCPU-minutes."]}}